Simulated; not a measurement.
{"formula": "InGaP2", "space_group": "R3m", "property": "point defect", "of": {"defect": "Sn on In's site"}, "method": {"name": "r²SCAN supercell at one k-point, searched from several starting structures in PBEsol, corrected for its size, and set against HSE06's band edges", "program": "VASP 6.6.1, with our DFT code for the band edges and the permittivity, and pydefect 0.10.1 for the correction", "known_error": "Twenty donors' levels were 0.15 eV from measured ones on average, but the seven deeper than 0.1 eV were 0.4 off and the worst 1.4; formation energies were 0.5 eV off for Schottky and Frenkel pairs, nearly all in halides, and a like calculation of neutral oxygen vacancies was 0.8 eV off."}, "notes": ["Charges from +1 to −1 were calculated, in a supercell of 48 atoms whose images lie 10.6 Å apart. There, at one mean-value k-point, away from Γ, VASP relaxed eleven defect structures with PBEsol, and then, with r²SCAN, the best at each charge that the defect held. A relaxation stops, often at its first step in the second functional, once it is predicted to gain under 4 meV more in the first or 8 meV in the second, and that gain is counted. One that runs out of steps may have up to 50 meV left. The size correction (after Kumagai and Oba) uses a static permittivity of 12.2 to 12.4 by axis.", "Only the nearest neighbours are listed, so longer bonds may be left out."], "caution": "Some of these results are doubtful; see the notes after them.", "values": {"host_band_gap_eV": 1.49, "stable_charges": [1, 0], "transition_levels": [{"charges": "+1/0", "above_valence_band_eV": 1.47, "below_conduction_band_eV": 0.01, "kind": "shallow donor"}], "formation_energy_with_fermi_level_at_valence_band_top_eV": {"+1": -0.8, "0": 0.67}, "formation_energy_with_fermi_level_in_mid_gap_eV": -0.06, "growth_for_these_energies": {"favours_the_defect": "most", "chemical_potentials_from_elements_at_0_K_eV": {"Sn": 0.0, "In": -0.65}, "in_equilibrium_with": ["the phases into which the crystal would decompose, in its place", "solid InP from the Materials Project", "solid SnP from our own calculations"]}}, "structure": {"cell": {"a": 4.014, "c": 19.761}, "sites": [["In", "3a", 0, 0, 0], ["Ga", "3a", 0, 0, 0.4997], ["P", "3a", 0, 0, 0.1293], ["P", "3a", 0, 0, 0.6187]], "relaxed_in": "r²SCAN", "starting_structure": "a calculated one from the Materials Project"}, "ground_state": {"method": "r²SCAN", "program": "our DFT code", "energy_above_hull_meV_per_atom": 42, "magnetic_order": "none"}, "notes_on_the_results": {"notes": ["Aligned by the mean electrostatic potential, HSE06's valence-band top lies 0.25 eV below r²SCAN's, and its conduction-band bottom 0.17 eV above r²SCAN's, whose gap is 1.07 eV with the supercell's settings. Unless it is said below, a deep level stays put while those edges move, so its depth changes by that edge's shift.", "The level (+1/0) is shallow: no deeper state of its electron was found by a search that began in PBEsol, and a hydrogen-like model with a calculated band mass of 0.13 free-electron masses binds it by roughly 0.012 eV.", "At a charge of +1, it has 4 P at 2.48 to 2.55 Å, where In had 4 P at 2.50 to 2.55 Å.", "These energies put the crystal 42 meV per atom above its competing phases of other formulas, so it is taken as level with them, which narrows the chemical potentials' range or fixes them.", "With the Fermi level at the valence-band top, the formation energy is 3.04 eV at a charge of −1. By these runs that charge is never stable, and in a larger cell the defect may not keep it.", "With the Fermi level less than 0.80 eV above the valence-band top its energy is below zero, so it would form until it had pushed the Fermi level back.", "The remaining notes are on the crystal's structure and ground state.", "Another structure of this formula, one from Alexandria in space group I-42d, lies 30 meV per atom below the crystal.", "At its size, the gap in r²SCAN is typically 20 to 40% too narrow, by our tests, and can be under half the real one."]}, "run_times": {"this_property": ["Our DFT code, r²SCAN single point (4 atoms, 108 k-points): 6 s on 4 vCPUs (AMD EPYC).", "Our DFT code, HSE06 single point with band energies (4 atoms, 196 k-points, bands at 1 k-point): 26 s on 16 vCPUs (AMD EPYC).", "Our DFT code, r²SCAN single point with band energies (4 atoms, 196 k-points, bands at 4 k-points): 5 s on 4 vCPUs (AMD EPYC).", "Our DFT code, r²SCAN DFPT Γ-point phonons, permittivity and Born charges with their ground state (4 atoms, 256 k-points, 864-point k-mesh for the density and further k-points of its own for the field's response): 25 s on 16 vCPUs (AMD EPYC).", "pydefect, finite-size charge corrections, 13 runs: 2 to 4 s each on 4 vCPUs (AMD EPYC), summing to 36 s.", "Its runs, timed or not, include those on the perfect crystal, and any on an element, but not those behind its hull of competing phases."]}}